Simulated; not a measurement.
{"formula": "FrCuNiF6", "space_group": "Imma", "property": "plasma frequency and Fermi velocity", "method": {"name": "r²SCAN+U (U = 2.4 eV on Ni)", "program": "The DFT code and BoltzTraP2 26.3.1", "known_error": "In our tests on 28 metals, its plasma frequencies missed the measured ones by 13% in the median and were mostly too high, most of all in the magnets Fe and FeSn, at 1.7 and 2.6 times the measured."}, "notes": ["BoltzTraP2 interpolated the bands from 343 irreducible k-points. The sums over the Fermi surface are at 300 K, without spin–orbit coupling. The plasma frequency is Drude's, unscreened. All electrons are taken to have one mean free path λ, which isn't calculated. Correlations that make electrons heavier are left out.", "These figures depend on the U, and this method can leave a real Mott insulator metallic.", "These are the figures of the magnetic order that is given, and can change much with that order.", "The remaining notes are on the crystal's structure and ground state.", "Nearly all the compounds of Fr from which the hull is built are copies of like elements' compounds, so a missing competing phase is likelier than usual.", "r²SCAN+U can choose the wrong magnetic order, or give one to a crystal that really has none."], "caution": "Some of these results are doubtful; see the notes after them.", "structure": {"cell": {"a": 7.246, "b": 7.199, "c": 10.295}, "sites": [["Fr", "4e", 0, 0.25, 0.6232], ["Cu", "4a", 0, 0, 0], ["Ni", "4c", 0.25, 0.25, 0.25], ["F", "4e", 0, 0.25, 0.3214], ["F", "4e", 0, 0.25, 0.9343], ["F", "16j", 0.1862, 0.0538, 0.123]], "relaxed_in": "r²SCAN+U (U = 2.4 eV on Ni)", "starting_structure": "a guess, made by putting other elements into another crystal's structure, with its cell estimated from like compounds, by learned potentials and a fit to DFT's volumes"}, "values": {"plasma_frequency_eV": 0.35, "rms_fermi_velocity_1e5_m_per_s": 1.04, "resistivity_times_mean_free_path_1e-16_ohm_m2": 464, "lowest_plasma_frequency_eV": 0.22, "highest_plasma_frequency_eV": 0.41, "resistivity_times_mean_free_path_along_best_axis_1e-16_ohm_m2": 334, "resistivity_times_mean_free_path_along_worst_axis_1e-16_ohm_m2": null, "spin_polarisation_of_current_percent": 100}, "ground_state": {"method": "r²SCAN+U", "program": "dft", "energy_above_hull_meV_per_atom": 0, "magnetic_order": "ferrimagnetic"}, "notes_on_the_results": {"notes": ["The plasma frequency is 0.41 eV along a, 0.39 along b and 0.22 along c, with a root mean square of 0.35.", "The resistivity times λ is 334 × 10⁻¹⁶ Ω m² along b, 383 along a and 1200 along c, with a harmonic mean of 464. A product of over 999 isn't given as a value, since it is only rough, and the k-mesh's noise can make it far too low.", "The mean plasma frequency is 0.00 eV for the spin of the positive moments and 0.35 eV for the spin of the negative moments, which add in squares. In these sums the two spins have 0.00 and 0.06 states per eV and atom. With one relaxation time, the current's spin polarisation is 100%, in favour of the spin of the negative moments.", "In this method it has few carriers, whose number rests on a slight overlap of the bands, so these figures are only rough.", "The remaining notes are on the crystal's structure and ground state.", "The crystal comes out as a metal with its U, which suits insulators: a U favours moments, and an order of charges or orbitals that would open a gap can be missed."]}, "run_times": {"this_property": ["r²SCAN+U single point with band energies, 5 runs (18 atoms, 384 k-points, spin-polarised): from 73 s (bands at 343 k-points) to 3.1 min (bands at 320 k-points) on 16 vCPUs, summing to 13 min.", "BoltzTraP2, band interpolation and Boltzmann transport, 3 runs (18 atoms, 3 bands): from 3 s (58 irreducible k-points) to 4 s (343 irreducible k-points) on 4 vCPUs, summing to 10 s.", "Together these used 3.4 vCPU-hours."]}}